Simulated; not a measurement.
{"formula": "RhTe6I3", "space_group": "R-3c", "property": "infrared spectrum", "method": {"name": "r²SCAN+rVV10, from the harmonic vibrations at Γ and the Born charges, with the response to a field in r²SCAN", "program": "dft", "known_error": "In our tests of r²SCAN on 200 measured infrared and Raman lines of 41 crystals, half of the frequencies were within 1.6% and nine in ten within 7%, soft ones worst, but no intensity was compared with a measurement."}, "notes": ["By symmetry, the optical modes are 4A1g + 10Eg, seen in Raman spectra alone; 5A2u + 9Eu, seen in infrared spectra alone; and 4A1u + 6A2g, seen in neither.", "Only a few kinds of bond are examined in naming a mode's motion, so it may also stretch others.", "The lines are at their harmonic, transverse frequencies. Stability away from Γ wasn't calculated. Intensities are areas, averaged over directions and for a mole of the formula as it's written. A relative one has the largest as 100, and is null where symmetry forbids the line. Brackets give the direction of the field that is absorbed. Only the main shares of the kinetic energy are given.", "The values leave out spin–orbit coupling.", "The remaining notes are on the crystal's structure and ground state.", "Without spin–orbit coupling, a narrow gap in r²SCAN+rVV10 of a compound of Sb, Te, Hg or Tl can be too wide as well as too narrow.", "With spin–orbit coupling a gap in r²SCAN+rVV10 is usually too narrow, so it needn't be nearer the real one than the gap without."], "caution": "Some of these results are doubtful; see the notes after them.", "values": {"infrared_active_lines": 14, "strongest_line_cm-1": 69, "its_intensity_km_per_mol": 610, "total_intensity_km_per_mol": 2011, "highest_polar_longitudinal_frequency_cm-1": 202, "lines": [{"frequency_cm-1": 21, "symmetry": "A2g", "relative_intensity": null, "raman_active": false, "kinetic_energy": "I 64%, Te 36%"}, {"frequency_cm-1": 23, "symmetry": "Eu (⊥ c)", "relative_intensity": 0, "raman_active": false, "kinetic_energy": "I 85%"}, {"frequency_cm-1": 26, "symmetry": "A2u (∥ c)", "relative_intensity": 0, "raman_active": false, "kinetic_energy": "I 91%"}, {"frequency_cm-1": 33, "symmetry": "Eg", "relative_intensity": null, "raman_active": true, "kinetic_energy": "I 94%"}, {"frequency_cm-1": 38, "symmetry": "A2g", "relative_intensity": null, "raman_active": false, "kinetic_energy": "I 77%, Te 23%"}, {"frequency_cm-1": 56, "symmetry": "Eu (⊥ c)", "relative_intensity": 0, "raman_active": false, "kinetic_energy": "Te 69%, I 31%"}, {"frequency_cm-1": 56, "symmetry": "A1g", "relative_intensity": null, "raman_active": true, "kinetic_energy": "Te 66%, I 34%"}, {"frequency_cm-1": 61, "symmetry": "Eg", "relative_intensity": null, "raman_active": true, "kinetic_energy": "Te 49%, I 46%"}, {"frequency_cm-1": 68, "symmetry": "Eg", "relative_intensity": null, "raman_active": true, "kinetic_energy": "Te 60%, I 38%"}, {"frequency_cm-1": 69, "symmetry": "A2u (∥ c)", "relative_intensity": 100, "raman_active": false, "kinetic_energy": "I 71%, Te 26%"}, {"frequency_cm-1": 77, "symmetry": "A1u", "relative_intensity": null, "raman_active": false, "kinetic_energy": "I 54%, Te 46%"}, {"frequency_cm-1": 81, "symmetry": "Eg", "relative_intensity": null, "raman_active": true, "kinetic_energy": "Te 69%, I 23%"}, {"frequency_cm-1": 87, "symmetry": "A2g", "relative_intensity": null, "raman_active": false, "kinetic_energy": "Te 68%, I 30%"}, {"frequency_cm-1": 88, "symmetry": "Eu (⊥ c)", "relative_intensity": 23, "raman_active": false, "kinetic_energy": "I 58%, Te 37%"}, {"frequency_cm-1": 89, "symmetry": "A2g", "relative_intensity": null, "raman_active": false, "kinetic_energy": "Te 68%, I 28%"}, {"frequency_cm-1": 100, "symmetry": "Eg", "relative_intensity": null, "raman_active": true, "kinetic_energy": "Te 63%, I 37%"}, {"frequency_cm-1": 103, "symmetry": "Eu (⊥ c)", "relative_intensity": 1, "raman_active": false, "kinetic_energy": "I 72%, Te 28%"}, {"frequency_cm-1": 107, "symmetry": "Eg", "relative_intensity": null, "raman_active": true, "kinetic_energy": "I 51%, Te 49%"}, {"frequency_cm-1": 109, "symmetry": "A2u (∥ c)", "relative_intensity": 3, "raman_active": false, "kinetic_energy": "Te 99%"}, {"frequency_cm-1": 112, "symmetry": "Eu (⊥ c)", "relative_intensity": 27, "raman_active": false, "kinetic_energy": "Te 86%"}, {"frequency_cm-1": 113, "symmetry": "A1g", "relative_intensity": null, "raman_active": true, "kinetic_energy": "I 64%, Te 36%"}, {"frequency_cm-1": 115, "symmetry": "Eg", "relative_intensity": null, "raman_active": true, "kinetic_energy": "Te 92%"}, {"frequency_cm-1": 116, "symmetry": "A1u", "relative_intensity": null, "raman_active": false, "kinetic_energy": "Te 57%, I 43%"}, {"frequency_cm-1": 117, "symmetry": "Eu (⊥ c)", "relative_intensity": 9, "raman_active": false, "kinetic_energy": "Te 92%"}, {"frequency_cm-1": 123, "symmetry": "A2u (∥ c)", "relative_intensity": 88, "raman_active": false, "kinetic_energy": "Te 92%"}, {"frequency_cm-1": 138, "symmetry": "Eg", "relative_intensity": null, "raman_active": true, "kinetic_energy": "Te 96%"}, {"frequency_cm-1": 139, "symmetry": "A1g", "relative_intensity": null, "raman_active": true, "kinetic_energy": "Te 100%"}, {"frequency_cm-1": 140, "symmetry": "A1u", "relative_intensity": null, "raman_active": false, "kinetic_energy": "Te 100%"}, {"frequency_cm-1": 148, "symmetry": "Eu (⊥ c)", "relative_intensity": 1, "raman_active": false, "kinetic_energy": "Te 99%"}, {"frequency_cm-1": 153, "symmetry": "Eg", "relative_intensity": null, "raman_active": true, "kinetic_energy": "Te 97%"}, {"frequency_cm-1": 156, "symmetry": "A2g", "relative_intensity": null, "raman_active": false, "kinetic_energy": "Te 97%"}, {"frequency_cm-1": 158, "symmetry": "Eu (⊥ c)", "relative_intensity": 63, "raman_active": false, "kinetic_energy": "Te 98%"}, {"frequency_cm-1": 166, "symmetry": "A1u", "relative_intensity": null, "raman_active": false, "kinetic_energy": "Te 98%"}, {"frequency_cm-1": 167, "symmetry": "A1g", "relative_intensity": null, "raman_active": true, "kinetic_energy": "Te 99%"}, {"frequency_cm-1": 191, "symmetry": "A2g", "relative_intensity": null, "raman_active": false, "kinetic_energy": "Rh 92%", "motion": "stretches Rh–Te"}, {"frequency_cm-1": 200, "symmetry": "A2u (∥ c)", "relative_intensity": 7, "raman_active": false, "kinetic_energy": "Rh 86%", "motion": "stretches Rh–Te"}, {"frequency_cm-1": 201, "symmetry": "Eu (⊥ c)", "relative_intensity": 7, "raman_active": false, "kinetic_energy": "Rh 83%, Te 16%", "motion": "stretches Rh–Te"}, {"frequency_cm-1": 202, "symmetry": "Eg", "relative_intensity": null, "raman_active": true, "kinetic_energy": "Rh 81%, Te 19%", "motion": "stretches Rh–Te"}]}, "structure": {"cell": {"a": 15.436, "c": 9.989}, "sites": [["Rh", "6a", 0, 0, 0.25], ["Te", "36f", 0.0679, 0.1635, 0.095], ["I", "18e", 0.7319, 0, 0.25]], "relaxed_in": "r²SCAN+rVV10", "starting_structure": "a calculated one from the Materials Project"}, "ground_state": {"method": "r²SCAN+rVV10", "program": "dft", "energy_above_hull_meV_per_atom": 0, "magnetic_order": "none"}, "notes_on_the_results": {"notes": ["The second strongest line, at 123 cm⁻¹, is 88% as strong as the strongest, so a small error could make them change places.", "The Born charges, as means over directions and each element's atoms, are −0.64 for Rh, 1.20 for Te and −2.20 for I. A line's dipole needn't follow from the mean Born charges, since their principal values run from −1.33 to −0.29 for Rh, from −1.70 to 5.25 for Te and from −3.21 to −0.20 for I.", "The remaining notes are on the crystal's structure and ground state.", "The ground state's band edges weren't searched for again with spin–orbit coupling, so its gap with that may be too wide."]}, "run_times": {"this_property": ["r²SCAN+rVV10 finite-difference Γ-point phonons with their ground state (20 atoms, 32 k-points): 3.0 min on 16 vCPUs (Intel Xeon).", "r²SCAN DFPT permittivity and Born charges with their ground state (20 atoms, 32 k-points, 250-point k-mesh for the density and further k-points of its own for the field's response): 9.3 min on 16 vCPUs (Intel Xeon).", "Together these used 3.3 vCPU-hours."]}}